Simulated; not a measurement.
{"material": "P6/mmm CoSn(10-10) on Fm-3m TiC(100)", "family": "joints between two conductors", "design": {"substrate": "TiC", "film": "CoSn", "fit": 1}, "method": "One abrupt interface between two stoichiometric slabs in vacuum, at 0 K, with the film strained to the substrate. Indices are on the axes of each space group's standard setting. Each crystal was relaxed beforehand in r²SCAN+rVV10 in VASP. The learned potential PET-MAD ranked its faces and endings, and with D3 chose the arrangement, and but for magnetic metals and some other magnets set the film's thinning and inner displacements and each slab's far face, which DFT holds as they are. r²SCAN+rVV10 in our DFT code (PAW, 480 eV, dipole correction) relaxed up to 6 Å on each side of the interface, and the same atoms of each slab alone, for up to three pairs of endings. The values are those of the pair with the highest work of separation less the cost of its two cuts, which is the potential's less what the bare slabs gain in DFT.", "check_against_measurements": {"summary": "The works were compared with published values for 30 pairs. The 6 pairs of solid elements, whose values rest on estimated surface energies, were 0.27 J/m² off (root mean square), but the 24 of a metal on a carbide, nitride or boride, mostly measured as liquid drops and then raised by 28% (the median by which the solid metals' calculated surface energies exceed their liquids' measured surface tensions), were 1.3 J/m² too high on average, and their differences hardly beat predicting none (1.15 against 1.26 J/m²). The work functions of 41 faces, nearly all of elements, were 0.31 eV off, and 0.11 eV too low on average. Works between other compounds, and the distance, are unchecked. About a fifth of the library was added after this comparison: most of its magnets, ordered alloys and semimetals, every crystal of over 24 atoms, and those with Pr, Nd or a noble gas.", "properties": {"work of separation": {"bar": "missed, with an error in a change of 1.18 J/m², against a bar of 0.45 and 1.44 for predicting no change", "least_change_taken_as_resolved": "1.45 J/m²"}, "contact potential": {"bar": "missed, with an error in a change of 0.41 eV, against a bar of 0.30 and 0.82 for predicting no change", "least_change_taken_as_resolved": "0.45 eV"}}}, "warnings": ["CoSn is taken to have no magnetic order, and so has no spin here, whether or not r²SCAN would give it a moment.", "Nothing tests how far the two crystals would react in time, or whether this interface could be grown. Other faces, endings or oxygen contents can give very different values."], "caution": "Some of these results are doubtful; see the notes after them.", "substrate": {"formula": "TiC", "space_group": "Fm-3m", "lattice_lengths_A": [4.326, 4.326, 4.326], "face": "(100)", "cells_in_the_ending": 1, "outer_planes_before_relaxing": "TiC, TiC at 2.2 Å", "on_the_relaxed_bare_face": "each element's outermost atom lies at a depth of 0.0 Å for C and 0.1 Å for Ti", "bare_work_function_eV": 4.63}, "film": {"formula": "CoSn", "space_group": "P6/mmm", "lattice_lengths_A": [5.231, 5.231, 4.174], "face": "(10-10)", "cells_in_the_ending": 1, "outer_planes_before_relaxing": "CoSn, Sn at 1.5 Å, Co₂ at 2.3 Å", "on_the_relaxed_bare_face": "each element's outermost atom lies at a depth of 0.0 Å for Sn and 0.1 Å for Co", "note": "The lattice lengths are the unstrained crystal's, and the bare levels the strained film's.", "bare_work_function_eV": 4.53}, "fit": "3 cells of CoSn(10-10) on 7 of TiC(100), with [1-21-3] along [01-3], in 65.5 Å² and 138 atoms; the film is strained by +2.5% and −2.5% in the plane and +0.2% along its normal", "values": {"work_of_separation_J_per_m2": 2.33, "shortest_distance_across_A": 1.79, "contact_potential_eV": -0.1}, "standard_errors": {}, "definitions": {"work_of_separation_J_per_m2": "The energy to part the interface into two relaxed slabs, with the film still strained.", "shortest_distance_across_A": "The shortest distance between an atom of the substrate and one of the film.", "contact_potential_eV": "The film's work function less the substrate's, on the bare faces that join."}, "search": ["the learned potential PET-MAD, with D3's dispersion, relaxed 32 placings of 2 pairs of endings, and has a work of separation of 2.65 J/m² for this one", "TiC ends, before relaxing and in one cell of its face, in TiC, TiC at 2.2 Å", "CoSn ends, before relaxing and in one cell of its face, in CoSn, Sn at 1.5 Å, Co₂ at 2.3 Å"], "other_endings": ["in the same DFT with CoSn ending in Sn, Co₂ at 0.8 Å, Sn at 1.5 Å, which ranks 0.62 J/m² behind: contact potential −0.29 eV and work of separation 1.71 J/m², with a bare work function of 4.35 eV for CoSn and Co–C nearest across (its joined cell's furthest atom, of Sn, moved 0.94 Å)"], "bonding": "shortest distance across 1.79 Å (Co–C, the film's atom first); contacts within 1.17 times their covalent radii and 0.7 Å of both atoms' shortest: Co–C 4.6 per nm² at 1.79–1.91 Å, Sn–C 3.1 per nm² at 2.21–2.44 Å, Sn–Ti 3.1 per nm² at 2.66–2.71 Å", "structure": {"cell_A": [[3.059, 6.118, 0.0], [-9.177, 3.059, 0.0], [0.0, 0.0, 38.4]], "symbols": "Ti C Ti C Ti C Ti C Ti C Ti C Ti C Ti C Ti C Ti C Ti C Ti C Ti C Ti C Ti C Ti C Ti C Ti C Ti C Ti C Ti C Ti C Ti C Ti C Ti C Ti C Ti C Ti C Ti C Ti C Ti C Ti C Ti C Ti C Ti C Ti C Ti C Ti C Ti C Ti C Ti C Ti C Sn Co Co Sn Co Sn Sn Co Co Sn Co Sn Sn Co Co Sn Co Sn Sn Co Co Sn Co Sn Sn Co Co Sn Co Sn Sn Co Co Sn Co Sn Sn Co Co Sn Co Sn Sn Co Co Sn Co Sn Sn Co Co Sn Co Sn", "substrate_atoms": 84, "positions_from_the_learned_potential_A": [[-4.59, 4.59, 6.8], [-6.12, 3.06, 6.7], [-6.12, 3.06, 8.89], [-4.59, 4.59, 8.88], [-4.59, 4.59, 11.04], [-6.12, 3.06, 11.03], [-6.11, 3.06, 13.19], [-4.59, 4.58, 13.21], [-4.59, 4.57, 15.33], [-6.11, 3.04, 15.33], [-6.17, 2.98, 17.34], [-4.61, 4.57, 17.61], [-4.59, 7.65, 6.8], [-6.12, 6.12, 6.7], [-6.12, 6.12, 8.89], [-4.59, 7.65, 8.88], [-4.59, 7.65, 11.04], [-6.12, 6.12, 11.03], [-6.12, 6.11, 13.19], [-4.59, 7.64, 13.19], [-4.59, 7.63, 15.29], [-6.12, 6.11, 15.37], [-6.09, 6.14, 17.43], [-4.61, 7.63, 17.45], [-1.53, 4.59, 6.8], [-3.06, 3.06, 6.7], [-3.06, 3.06, 8.89], [-1.53, 4.59, 8.88], [-1.53, 4.59, 11.04], [-3.06, 3.06, 11.03], [-3.06, 3.05, 13.2], [-1.53, 4.59, 13.21], [-1.53, 4.6, 15.36], [-3.06, 3.06, 15.41], [-3.07, 3.06, 17.5], [-1.52, 4.6, 17.5], [-4.59, 1.53, 6.8], [-3.06, 6.12, 6.7], [-3.06, 6.12, 8.89], [-1.53, 7.65, 8.88], [-4.59, 1.53, 11.04], [-3.06, 6.12, 11.03], [-3.05, 6.11, 13.2], [-1.52, 7.64, 13.21], [-1.52, 7.63, 15.37], [-3.06, 6.1, 15.37], [-3.12, 6.12, 17.46], [-1.55, 7.62, 17.57], [-7.65, 4.59, 6.8], [3.06, 6.12, 6.7], [-0.0, 0.0, 8.89], [-7.65, 4.59, 8.88], [-7.65, 4.59, 11.04], [3.06, 6.12, 11.03], [-0.0, 0.01, 13.18], [-7.65, 4.59, 13.19], [-7.64, 4.6, 15.33], [3.05, 6.12, 15.3], [-6.1, 9.17, 17.29], [-7.65, 4.57, 17.48], [1.53, 4.59, 6.8], [-0.0, 3.06, 6.7], [-0.0, 3.06, 8.89], [1.53, 4.59, 8.88], [1.53, 4.59, 11.04], [-0.0, 3.06, 11.03], [-0.0, 3.06, 13.2], [1.53, 4.59, 13.21], [1.53, 4.6, 15.31], [0.01, 3.08, 15.38], [0.05, 3.11, 17.45], [1.57, 4.62, 17.64], [-1.53, 1.53, 6.8], [-0.0, 6.12, 6.7], [-0.0, 6.12, 8.89], [-1.53, 1.53, 8.88], [-1.53, 1.53, 11.04], [-0.0, 6.12, 11.03], [-0.0, 6.13, 13.2], [-1.53, 1.54, 13.21], [-1.53, 1.56, 15.37], [0.01, 6.12, 15.4], [0.03, 6.14, 17.48], [-1.5, 1.58, 17.54], [0.61, 5.23, 31.7], [-0.63, 0.83, 30.75], [-1.21, 3.51, 30.75], [-2.96, 1.66, 30.24], [-0.92, 2.18, 28.64], [-1.42, 4.73, 28.55], [-2.96, 1.66, 27.14], [-1.17, 3.45, 26.35], [-0.66, 0.9, 26.35], [-3.46, 4.21, 25.58], [-1.43, 4.73, 24.08], [-0.91, 2.17, 24.09], [0.6, 5.27, 22.61], [-0.66, 0.91, 21.84], [-1.19, 3.42, 21.82], [-2.97, 1.66, 20.98], [-1.1, 1.84, 19.38], [2.41, 5.48, 19.78], [-3.47, 4.21, 31.7], [-1.65, 5.93, 30.75], [-5.29, 2.5, 30.75], [-3.98, 6.76, 30.24], [-1.94, 7.27, 28.64], [-5.5, 3.71, 28.55], [-3.98, 6.76, 27.14], [-5.25, 2.43, 26.35], [-1.68, 6.0, 26.35], [-7.54, 3.19, 25.58], [-5.52, 3.71, 24.08], [-1.95, 7.27, 24.09], [-3.47, 4.26, 22.58], [-1.71, 6.03, 21.82], [-5.21, 2.42, 21.87], [-3.98, 6.82, 20.81], [-1.85, 7.41, 19.43], [-1.46, 4.69, 19.69], [-7.55, 3.19, 31.7], [-5.73, 4.91, 30.75], [-6.31, 7.59, 30.75], [1.12, 2.68, 30.24], [-6.02, 6.25, 28.64], [2.66, 5.74, 28.55], [1.12, 2.68, 27.14], [-6.27, 7.53, 26.35], [-5.76, 4.98, 26.35], [0.61, 5.23, 25.58], [2.66, 5.75, 24.09], [-6.0, 6.25, 24.12], [-7.53, 3.19, 22.53], [-5.74, 5.03, 21.84], [-6.26, 7.48, 21.89], [1.08, 2.75, 20.99], [-7.79, 4.17, 19.24], [-5.28, 3.87, 19.74]], "relaxed_positions_A": [[-4.59, 4.59, 6.8], [-6.12, 3.06, 6.7], [-6.12, 3.06, 8.89], [-4.59, 4.59, 8.88], [-4.59, 4.59, 11.04], [-6.12, 3.06, 11.03], [-6.12, 3.05, 13.18], [-4.59, 4.58, 13.21], [-4.59, 4.57, 15.33], [-6.12, 3.04, 15.34], [-6.16, 2.99, 17.38], [-4.6, 4.58, 17.61], [-4.59, 7.65, 6.8], [-6.12, 6.12, 6.7], [-6.12, 6.12, 8.89], [-4.59, 7.65, 8.88], [-4.59, 7.65, 11.04], [-6.12, 6.12, 11.03], [-6.12, 6.11, 13.18], [-4.59, 7.64, 13.19], [-4.6, 7.62, 15.29], [-6.12, 6.11, 15.36], [-6.11, 6.12, 17.42], [-4.63, 7.61, 17.47], [-1.53, 4.59, 6.8], [-3.06, 3.06, 6.7], [-3.06, 3.06, 8.89], [-1.53, 4.59, 8.88], [-1.53, 4.59, 11.04], [-3.06, 3.06, 11.03], [-3.06, 3.05, 13.2], [-1.53, 4.59, 13.21], [-1.54, 4.6, 15.35], [-3.07, 3.06, 15.41], [-3.08, 3.06, 17.52], [-1.52, 4.58, 17.53], [-4.59, 1.53, 6.8], [-3.06, 6.12, 6.7], [-3.06, 6.12, 8.89], [-1.53, 7.65, 8.88], [-4.59, 1.53, 11.04], [-3.06, 6.12, 11.03], [-3.06, 6.11, 13.19], [-1.53, 7.64, 13.21], [-1.53, 7.63, 15.37], [-3.07, 6.1, 15.37], [-3.12, 6.11, 17.47], [-1.57, 7.62, 17.6], [-7.65, 4.59, 6.8], [3.06, 6.12, 6.7], [-0.0, 0.0, 8.89], [-7.65, 4.59, 8.88], [-7.65, 4.59, 11.04], [3.06, 6.12, 11.03], [-0.0, 0.01, 13.18], [-7.65, 4.59, 13.19], [-7.65, 4.59, 15.32], [3.04, 6.12, 15.31], [-6.12, 9.16, 17.33], [-7.64, 4.56, 17.47], [1.53, 4.59, 6.8], [-0.0, 3.06, 6.7], [-0.0, 3.06, 8.89], [1.53, 4.59, 8.88], [1.53, 4.59, 11.04], [-0.0, 3.06, 11.03], [-0.01, 3.06, 13.19], [1.52, 4.59, 13.2], [1.52, 4.59, 15.3], [0.0, 3.07, 15.37], [0.04, 3.11, 17.44], [1.55, 4.61, 17.59], [-1.53, 1.53, 6.8], [-0.0, 6.12, 6.7], [-0.0, 6.12, 8.89], [-1.53, 1.53, 8.88], [-1.53, 1.53, 11.04], [-0.0, 6.12, 11.03], [-0.01, 6.13, 13.2], [-1.54, 1.54, 13.21], [-1.54, 1.55, 15.36], [-0.0, 6.12, 15.4], [0.01, 6.13, 17.49], [-1.51, 1.56, 17.58], [0.64, 5.26, 31.79], [-0.6, 0.86, 30.84], [-1.17, 3.54, 30.84], [-2.92, 1.69, 30.33], [-0.88, 2.2, 28.73], [-1.39, 4.75, 28.64], [-2.92, 1.69, 27.23], [-1.14, 3.47, 26.44], [-0.63, 0.92, 26.44], [-3.43, 4.23, 25.68], [-1.4, 4.75, 24.16], [-0.88, 2.21, 24.18], [0.64, 5.3, 22.68], [-0.64, 0.97, 21.96], [-1.16, 3.45, 21.88], [-2.94, 1.68, 21.02], [-1.1, 1.84, 19.39], [2.65, 5.57, 19.91], [-3.43, 4.24, 31.79], [-1.62, 5.96, 30.84], [-5.25, 2.52, 30.84], [-3.94, 6.79, 30.33], [-1.9, 7.3, 28.73], [-5.46, 3.73, 28.64], [-3.94, 6.78, 27.23], [-5.21, 2.45, 26.44], [-1.65, 6.02, 26.44], [-7.51, 3.22, 25.68], [-5.48, 3.72, 24.18], [-1.92, 7.29, 24.2], [-3.44, 4.27, 22.65], [-1.67, 6.07, 21.94], [-5.17, 2.42, 21.99], [-3.92, 6.81, 20.86], [-1.82, 7.41, 19.48], [-1.43, 4.74, 19.73], [-7.51, 3.22, 31.79], [-5.69, 4.94, 30.84], [-6.27, 7.62, 30.84], [1.16, 2.71, 30.33], [-5.98, 6.28, 28.73], [2.69, 5.77, 28.64], [1.16, 2.71, 27.23], [-6.23, 7.55, 26.44], [-5.72, 5.0, 26.44], [0.65, 5.25, 25.68], [2.7, 5.77, 24.19], [-5.97, 6.27, 24.21], [-7.5, 3.23, 22.61], [-5.72, 5.05, 21.92], [-6.21, 7.51, 22.0], [1.12, 2.84, 21.05], [-7.79, 4.32, 19.24], [-5.33, 3.84, 19.81]], "largest_force_eV_per_A": 0.068}, "notes_on_the_results": {"warnings": ["The joined cell has rearranged, moving an atom of Co in CoSn by 2.7 Å, and another search could end elsewhere.", "Alone, the slab of CoSn has rearranged, moving an atom of Co by 2.9 Å. Its bare levels are that slab's, and the work is measured against it."]}, "run_times": ["structure search with the learned potential PET-MAD and D3 (138 atoms): 297 s on 16 vCPUs (AMD EPYC).", "r²SCAN+rVV10 relaxation of a slab in our DFT code, 5 runs (54 to 138 atoms): 72 to 725 s each on 16 vCPUs (Intel Xeon).", "r²SCAN+rVV10 single point of a slab in our DFT code, 5 runs (54 to 138 atoms): 102 to 389 s each on 16 vCPUs (Intel Xeon)."]}